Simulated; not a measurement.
{"conductor": "W (bcc)", "boundary": "Σ5 (210)[001] symmetric tilt boundary", "disorientation_deg": 36.9, "guest": "Ti", "series": ["The resistance that guests add to the Σ5 (210)[001] symmetric tilt boundary of W (bcc)", "The resistance that Ti adds to conductors' grain boundaries"], "method": "Landauer transmission at zero bias between two semi-infinite perfect crystals, from plane-wave PAW DFT in our DFT code, in r²SCAN, PBEsol, LAK (the meta-GGA of Lebeda, Aschebrock and Kümmel) and PBEsol+SOC (with spin–orbit coupling), all on one structure. The junction's potential comes from a slab of 277 atoms, with about 15 Å or more of each crystal, k-points that span 38 Å or more, a Gaussian smearing of 0.1 eV and no search for lower electronic states. Each crystal's potential comes from a bulk run of its own. The plane waves fade out smoothly around 360 eV in r²SCAN, 330 eV in PBEsol, 570 eV in LAK and 330 eV in PBEsol+SOC. The conductance per area, G, is averaged over the electrons' energies at 300 K, with the atoms at rest, and is summed over 477 inequivalent k-points in r²SCAN, which the program refined. With G₁ and G₂ the perfect crystals' ballistic conductances, the specific resistance is 1/G − (1/G₁ + 1/G₂)/2, a formula that takes the arriving electrons' directions to be randomised. 1 fΩ m² is 10⁻¹⁵ Ω m². Those sizes and methods are of the cell with 1.11 guests per nm². The clean boundary has the same cutoffs, in its own repeat.", "structure_found_by": "The clean boundary is flat, ordered and at 0 K. 7,752 trials on interatomic potentials, ranked by the learned potential PET-MAD, proposed its forms. r²SCAN relaxed the best in a periodic bicrystal, whose boundaries are about 13 Å apart, and this is the lowest that ended soundly, or the simplest that ties with it. It was then set between two perfect crystals at r²SCAN's lattice, which were held at the offset of that bicrystal's grains, and r²SCAN relaxed the 20 Å between them again, in a slab with about 7 Å or more of each. At 1.11 guests per nm², a learned potential proposed the guest's sites, r²SCAN relaxed 7 of them, and the lowest sound one was taken. Every cell was relaxed as a bicrystal with guests at one of its two boundaries, whose grains could part and slide, and then between perfect crystals as the clean one was. The guests are an ordered array, and not a random one. The dilute guest had no moment over 0.1 μB, so no cell has spin.", "tests": "On 15 ordered grain boundaries in 11 conductors, 25 Å of each crystal in the slab changed the resistance by at most 0.5%. Relaxing a region about 10 Å thicker around each of those boundaries changed its resistance by at most 2%. As a second code, SIESTA with TBtrans repeated 200 of our smaller ordered boundaries in PBEsol, on the same structures and by the same formula. Of those, 95 had a guest, and 183 were drawn at random. It gave no result on 2 more. Our DFT code's whole resistance differed from SIESTA's by a median 1.3%, and by at most 20%. In seven null tests, in which the guest was the host's own atom in a shaken supercell, the resistance came within 1.5% of the clean boundary's, and our margin for a real change is twice that. Without the refined run, what the guests add in the main method moved by a median 0.2% of the clean boundary's resistance, and by at most 3%, in 51 cells of 19 cases. A null test at copper's coherent twin was then 3.6% off, so without that run the margin is 7% at a boundary that reflects under a tenth.", "lab_check": "We found no usable measurement of what a known amount of an impurity adds to a boundary's resistance. On elemental metals' clean boundaries this method missed its lab check, as in earlier studies, since real polycrystals resisted up to several times as much.", "the_dilute_site": {"about": "In r²SCAN, PBEsol and RPBE, on r²SCAN's structures, scaled to each method's lattice, at a fixed length and at 0 K. A negative energy favours the boundary over the guest's lowest site in the bulk. In 20 tests, twice the area moved such an energy by about 0.04 eV on average (3 to 6% of the mean size), and by 0.2 eV at most. The lab check above isn't of these energies.", "sort": "in place of W", "distance_from_the_boundary's_plane_A": 1.46, "segregation_energy_eV": {"r²SCAN": -0.09, "PBEsol": 0.01, "RPBE": -0.06}}, "by_coverage": [{"guests_per_nm2": 1.11, "guests'_spacing_along_their_rows_and_between_those_A": [7.1, 12.7], "doubts": ["Some of these results are doubtful; see the notes after them."], "results": {"r²SCAN": {"specific_resistance_fOhm_m2": 1.49, "conductance_per_fOhm_m2": 0.3756, "perfect_crystal's_ballistic_conductance_per_fOhm_m2": 0.853, "percent_of_channels_reflected": 55.9, "program's_estimate_of_the_k_sum's_error_in_the_conductance_percent": 0.7}, "PBEsol": {"specific_resistance_fOhm_m2": 1.38, "conductance_per_fOhm_m2": 0.4074, "perfect_crystal's_ballistic_conductance_per_fOhm_m2": 0.935, "percent_of_channels_reflected": 56.4, "program's_estimate_of_the_k_sum's_error_in_the_conductance_percent": 0.8}, "LAK": {"specific_resistance_fOhm_m2": 1.71, "conductance_per_fOhm_m2": 0.3282, "perfect_crystal's_ballistic_conductance_per_fOhm_m2": 0.747, "percent_of_channels_reflected": 56.0, "program's_estimate_of_the_k_sum's_error_in_the_conductance_percent": 0.8}, "PBEsol+SOC": {"specific_resistance_fOhm_m2": 1.65, "conductance_per_fOhm_m2": 0.3436, "perfect_crystal's_ballistic_conductance_per_fOhm_m2": 0.792, "percent_of_channels_reflected": 56.6, "program's_estimate_of_the_k_sum's_error_in_the_conductance_percent": 0.9}}, "clean_boundary's_specific_resistance_fOhm_m2": {"r²SCAN": 1.41, "PBEsol": 1.33, "LAK": 1.59, "PBEsol+SOC": 1.59}, "added_resistance_fOhm_m2": {"r²SCAN": 0.07, "PBEsol": 0.05, "LAK": 0.12, "PBEsol+SOC": 0.06}, "added_as_percent_of_the_clean": {"r²SCAN": 5, "PBEsol": 4, "LAK": 7, "PBEsol+SOC": 3}, "agreement": "All 4 methods with a value have it raise the resistance, by 3% to 7%.", "in_r²SCAN": {"guest's_neighbours_within_1.25_times_its_shortest_bonds_A": {"W": [2.76, 2.77, 2.77, 2.82, 2.83, 2.9, 2.92, 3.18, 3.19, 3.3, 3.33, 3.34, 3.35, 3.36]}, "widening_over_the_clean_boundary_A": 0.01, "grains'_slide_from_the_start_A": 0.01, "largest_change_in_a_distance_under_3.5_A_from_the_start_A": 0.02, "guest's_Bader_charge_e": 1.31}, "notes_on_the_results": {"doubts": ["In r²SCAN and PBEsol and LAK and PBEsol+SOC this cell or the clean one lacks the second, refined self-consistent run, so their difference is less sure.", "In the transmission's longer slab r²SCAN leaves a force of 0.14 eV/Å on a relaxed atom."]}}], "the_boundary": {"about": "In r²SCAN, for the clean boundary in the periodic bicrystal. A bond joins atoms within 3.83 Å. An atom is disturbed if its neighbours lie, as a root mean square, over a tenth of the shortest bond from their places in either grain.", "lattice_constants_A": [3.169, 3.169, 3.169], "energy_J_m2": 2.856, "excess_volume_A3_per_A2": 0.3, "repeat's_area_A2": 89.8, "the_boundary's_plane_is": "no mirror or glide plane", "disturbed_atoms_per_nm2": 36.7, "net_bonds_missing_per_nm2": 4.5, "shortest_distances_A": {"bicrystal": {"W–W": 2.52}, "bulk": {"W–W": 2.74}}}, "structure_at_1.11_guests_per_nm2": {"guest's_place_among_the_atoms_between_counted_from_0": 46, "repeat_in_the_plane_A": [[12.676, 0.0, 0.0], [0.0, 7.0861, 0.0]], "lower_crystal": {"fills_the_heights_below_A": 3.428, "vectors_A": [[3.169, 0.0, 0.0], [0.0, 7.0861, 0.0], [-1.5845, 2.1258, 0.7086]], "atoms_A": [["W", 2.399, 7.088, 6.617]]}, "atoms_between_A": [["W", 8.741, 5.672, 3.776], ["W", 11.907, 5.673, 3.781], ["W", 2.395, 5.673, 3.779], ["W", 5.566, 5.672, 3.773], ["W", 7.154, 0.71, 4.489], ["W", 10.325, 0.713, 4.496], ["W", 0.812, 0.712, 4.497], ["W", 3.979, 0.712, 4.492], ["W", 5.566, 2.831, 5.191], ["W", 8.741, 2.83, 5.196], ["W", 11.908, 2.832, 5.207], ["W", 2.395, 2.832, 5.202], ["W", 3.977, 4.961, 5.903], ["W", 7.154, 4.962, 5.899], ["W", 10.326, 4.961, 5.907], ["W", 0.812, 4.962, 5.911], ["W", 5.563, 0.004, 6.602], ["W", 8.746, 0.003, 6.609], ["W", 2.389, 0.004, 6.625], ["W", 11.91, 0.002, 6.637], ["W", 7.154, 2.118, 7.323], ["W", 3.98, 2.12, 7.339], ["W", 10.323, 2.12, 7.348], ["W", 0.811, 2.122, 7.347], ["W", 5.568, 4.246, 7.983], ["W", 8.737, 4.247, 7.997], ["W", 2.397, 4.249, 8.02], ["W", 11.906, 4.247, 8.035], ["W", 7.153, 6.398, 8.719], ["W", 3.97, 6.393, 8.725], ["W", 10.336, 6.391, 8.744], ["W", 0.812, 6.387, 8.766], ["W", 5.556, 1.415, 9.45], ["W", 8.746, 1.41, 9.462], ["W", 2.388, 1.403, 9.49], ["W", 11.915, 1.394, 9.518], ["W", 7.142, 3.532, 10.109], ["W", 3.999, 3.555, 10.115], ["W", 10.306, 3.551, 10.125], ["W", 0.819, 3.551, 10.131], ["W", 5.557, 5.695, 10.709], ["W", 8.732, 5.682, 10.742], ["W", 2.444, 5.682, 10.843], ["W", 11.899, 5.656, 10.925], ["W", 3.968, 0.721, 11.716], ["W", 10.336, 0.69, 11.753], ["Ti", 7.158, 0.688, 11.78], ["W", 0.794, 0.634, 11.798], ["W", 5.549, 2.901, 12.187], ["W", 2.41, 2.945, 12.185], ["W", 8.724, 2.923, 12.191], ["W", 11.886, 2.966, 12.199], ["W", 7.041, 5.244, 12.895], ["W", 4.472, 5.408, 13.105], ["W", 9.541, 5.465, 13.217], ["W", 1.955, 5.368, 13.397], ["W", 12.039, 5.352, 13.538], ["W", 7.136, 2.932, 14.268], ["W", 3.925, 2.943, 14.289], ["W", 10.321, 2.938, 14.292], ["W", 0.779, 2.897, 14.297], ["W", 5.537, 0.66, 14.704], ["W", 8.692, 0.689, 14.733], ["W", 2.383, 0.722, 14.749], ["W", 11.859, 0.742, 14.782], ["W", 7.118, 5.673, 15.52], ["W", 3.904, 5.698, 15.646], ["W", 10.299, 5.71, 15.712], ["W", 0.78, 5.729, 15.759], ["W", 5.524, 3.563, 16.335], ["W", 8.713, 3.565, 16.342], ["W", 2.346, 3.569, 16.359], ["W", 11.883, 3.577, 16.369], ["W", 7.113, 1.409, 16.962], ["W", 3.95, 1.422, 16.989], ["W", 10.281, 1.429, 17.006], ["W", 0.779, 1.435, 17.019], ["W", 5.535, 6.404, 17.707], ["W", 8.687, 6.407, 17.722], ["W", 2.371, 6.412, 17.746], ["W", 11.866, 6.414, 17.758], ["W", 7.113, 4.268, 18.429], ["W", 3.949, 4.267, 18.453], ["W", 10.28, 4.268, 18.47], ["W", 0.778, 4.266, 18.49], ["W", 5.533, 2.141, 19.124], ["W", 8.694, 2.142, 19.129], ["W", 2.366, 2.14, 19.139], ["W", 11.866, 2.141, 19.146], ["W", 7.111, 0.02, 19.835], ["W", 3.956, 0.023, 19.849], ["W", 10.273, 0.025, 19.859], ["W", 0.78, 0.027, 19.869], ["W", 11.865, 4.984, 20.573], ["W", 8.694, 4.983, 20.564], ["W", 5.533, 4.982, 20.562], ["W", 2.367, 4.983, 20.57], ["W", 0.778, 2.852, 21.283], ["W", 10.279, 2.852, 21.276], ["W", 7.113, 2.853, 21.265], ["W", 3.95, 2.852, 21.271], ["W", 2.365, 0.732, 21.982], ["W", 11.865, 0.732, 21.983], ["W", 8.694, 0.733, 21.978], ["W", 5.532, 0.732, 21.975], ["W", 3.949, 5.693, 22.694], ["W", 0.777, 5.693, 22.699], ["W", 10.279, 5.693, 22.696], ["W", 7.113, 5.693, 22.691]], "upper_crystal": {"fills_the_heights_above_A": 23.045, "vectors_A": [[-3.169, 0.0, 0.0], [0.0, -7.0861, 0.0], [1.5845, -2.1258, 0.7086]], "atoms_A": [["W", 10.283, 0.022, 19.856]]}}, "run_times": ["r²SCAN relaxation between two leads, in our DFT code (189 atoms): 26 s on one H200.", "r²SCAN relaxation of a bicrystal and its third vector, in our DFT code, 2 runs (146 atoms): 124 to 327 s each on 32 vCPUs (Intel Xeon).", "r²SCAN relaxation between two leads, in our DFT code (189 atoms): 560 s on 32 vCPUs (AMD EPYC).", "r²SCAN transmission in our DFT code (277 atoms): 617 s on one H100.", "PBEsol transmission in our DFT code (277 atoms): 506 s on one H100.", "LAK transmission in our DFT code, 2 runs (277 atoms): 870 to 925 s each on one H100.", "PBEsol+SOC transmission in our DFT code, 2 runs (277 atoms): 3,503 to 5,177 s each on one H100.", "r²SCAN transmission in our DFT code (277 atoms): 28,591 s on 32 vCPUs (Intel Xeon).", "PBEsol transmission in our DFT code (277 atoms): 10,250 s on 32 vCPUs (AMD EPYC)."]}